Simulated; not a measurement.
{"formula": "Ca2Ir3PtSn4", "space_group": "P-4m2", "property": "relaxed structure and formation energy", "method": {"name": "r²SCAN", "program": "our DFT code", "known_error": "On alloys and other crystals with few anions or none in our tests, it missed measured formation enthalpies by 0.05 eV per atom and volumes by 1.5% on average. Its competing phases and elements may have used any of our builds. Put on one zero, their energies agreed within 0.13 meV per atom in nine of ten, but about one magnetic run in fifty ended in another state."}, "notes": ["A learned potential took the relaxation's first steps, and DFT finished it. No distortion of lower symmetry was looked for, except any that an order of spins or orbitals brings, so the crystal may be unstable against one.", "The values with spin–orbit coupling rest on a further run, with no atom moved. All the others leave it out. In our tests on six compounds, our DFT code and VASP differed by 0.01 eV per atom on average in the coupling's effect on the formation energy.", "The hull is built from a list of measured and predicted phases of these elements, in the same method. Most of those were relaxed by a learned potential and then loosely by DFT, which in a few left the potential's cell as it was.", "In our tests the cohesive energies of 22 transition metals missed by 0.4 eV per atom on average, and a compound carries its elements' errors in proportion.", "The states at the Fermi level are averaged over about 0.1 eV.", "A label such as Ir1 counts that element's sites, in the structure's order.", "The formation energy is relative to fcc Ca, fcc Ir, fcc Pt and grey Sn.", "Our list of phases has no other structure of this formula, so none was compared.", "r²SCAN puts grey tin, the reference for Sn, about 0.1 eV per atom too far below white tin, the metal (against the real difference in Mehl et al., arXiv:2010.07168). So a metal's formation energy can be about 0.1 eV too high for each Sn atom, as our fit to measured intermetallics also finds, with a wide scatter. That changes its energy above the hull only where elemental Sn is a competing phase."], "values": {"formation_energy_eV_per_atom": -0.556, "energy_above_hull_meV_per_atom": 75, "cohesive_energy_eV_per_atom": 4.98, "band_gap_eV": 0.0, "states_at_fermi_level_per_eV_per_atom": 0.55, "unenhanced_sommerfeld_coefficient_mJ_per_K2_per_mol_of_atoms": 1.28, "density_g_per_cm3": 10.25, "volume_Å3_per_atom": 21.5, "magnetic_order": "none", "formation_energy_with_spin_orbit_eV_per_atom": -0.535, "band_gap_with_spin_orbit_eV": 0.0, "states_at_fermi_level_with_spin_orbit_per_eV_per_atom": 0.54, "dimensions_of_bonding": 3, "is_polar": false, "nearest_neighbours_Å": {"Ir–Sn": 2.59, "Pt–Sn": 2.66, "Ca–Sn": 3.35}, "neighbours": {"Ca": "8 Sn (4 at 3.35 and 4 at 3.56 Å), 6 Ir (4 at 3.36 and 2 at 3.55 Å) and 2 Pt at 3.55 Å", "Ir1": "4 Sn at 2.66 Å, 4 Pt at 3.10 Å and 4 Ca at 3.55 Å", "Ir2": "5 Sn (1 at 2.59 and 4 at 2.66 Å) and 4 Ca at 3.36 Å", "Pt": "4 Sn at 2.66 Å, 4 Ir at 3.10 Å and 4 Ca at 3.55 Å", "Sn1 and Sn2": "4 Ir at 2.66 Å, 4 Sn at 3.10 Å and 4 Ca at 3.56 Å [distorted cuboctahedron]", "Sn3": "3 Ir (1 at 2.59 and 2 at 2.66 Å), 2 Pt at 2.66 Å and 4 Ca at 3.35 Å"}, "lowest_mixture_of_other_formulas": [{"formula": "CaIr4Sn6", "space_group": "I-42m", "share_of_atoms": 0.55, "formation_energy_eV_per_atom": -0.454, "structure_is_from": "OQMD"}, {"formula": "CaPtSn", "space_group": "Pnma", "share_of_atoms": 0.3, "formation_energy_eV_per_atom": -1.0, "structure_is_from": "the Materials Project"}, {"formula": "CaIr2", "space_group": "P6_3/mmc", "share_of_atoms": 0.15, "formation_energy_eV_per_atom": -0.545, "structure_is_by_analogy": true}], "energy_above_that_mixture_meV_per_atom": 75}, "structure": {"cell": {"a": 4.38, "c": 11.207}, "sites": [["Ca", "2g", 0, 0.5, 0.2494], ["Ir", "1a", 0, 0, 0], ["Ir", "2g", 0, 0.5, 0.6342], ["Pt", "1b", 0.5, 0.5, 0], ["Sn", "1c", 0.5, 0.5, 0.5], ["Sn", "1d", 0, 0, 0.5], ["Sn", "2g", 0, 0.5, 0.8657]], "relaxed_in": "r²SCAN", "before_relaxation": {"source": "a calculated one from the Alexandria database", "space_group": "P-4m2", "cell": {"a": 4.404, "c": 11.342}, "sites": [["Ca", "2g", 0, 0.5, 0.2496], ["Ir", "1a", 0, 0, 0], ["Ir", "2g", 0, 0.5, 0.6342], ["Pt", "1b", 0.5, 0.5, 0], ["Sn", "1c", 0.5, 0.5, 0.5], ["Sn", "1d", 0, 0, 0.5], ["Sn", "2g", 0, 0.5, 0.8652]]}}, "notes_on_the_results": {"notes": ["No lower state came from starting with parallel or opposed spins."]}, "run_times": {"relaxation_and_ground_state": ["The learned potential PET-MAD, first guess at the structure, which DFT may not use (10 atoms): 12 s on 4 vCPUs (AMD EPYC).", "Our DFT code, r²SCAN single point, 10 runs: from 6 s (10 atoms, 144 k-points, light settings) to 83 s (20 atoms, 72 k-points, spin-polarised, light settings) on 4 vCPUs, summing to 5.3 min.", "Our DFT code, r²SCAN single point (20 atoms, 72 k-points, spin-polarised, light settings): 20 s on 16 vCPUs (AMD EPYC).", "Our DFT code, r²SCAN relaxation (10 atoms, 196 k-points, 5 steps): 10 s on 16 vCPUs (AMD EPYC).", "Our DFT code, r²SCAN single point with band energies (10 atoms, 200 k-points, bands at 121 k-points): 15 s on 16 vCPUs (AMD EPYC).", "Our DFT code, r²SCAN single point with density of states (10 atoms, 147 k-points, 1,176-point k-mesh for the density of states): 16 s on 16 vCPUs (AMD EPYC).", "Our DFT code, r²SCAN+SOC single point with density of states (10 atoms, 147 k-points, 1,176-point k-mesh for the density of states): 52 s on 16 vCPUs (AMD EPYC).", "Together these used 52 vCPU-minutes."]}}